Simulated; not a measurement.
{"formula": "ScZrCoPt", "space_group": "F-43m", "property": "plasma frequency and Fermi velocity", "method": {"name": "r²SCAN", "program": "The DFT code and BoltzTraP2 26.3.1", "known_error": "In our tests on 28 metals, its plasma frequencies missed the measured ones by 13% in the median and were mostly too high, most of all in the magnets Fe and FeSn, at 1.7 and 2.6 times the measured."}, "notes": ["BoltzTraP2 interpolated the bands from 180 irreducible k-points. The sums over the Fermi surface are at 300 K, without spin–orbit coupling, averaged over magnetic domains. The plasma frequency is Drude's, unscreened. All electrons are taken to have one mean free path λ, which isn't calculated. Correlations that make electrons heavier are left out.", "These are the figures of the magnetic order that is given, and can change much with that order.", "The remaining notes are on the crystal's structure and ground state.", "r²SCAN puts the magnetic metals Cr, Fe and Co too low in energy beside many of their compounds, so one that has been made can seem unstable, most of all where that element is among its competing phases.", "A non-collinear magnetic order, of which none was calculated, may be lower.", "r²SCAN can give a metal moments that are too large, or that the real one lacks, and can choose the wrong order."], "caution": "The crystal's structure or ground state is in some doubt; see the notes after the results.", "structure": {"cell": {"a": 6.525}, "sites": [["Sc", "4a", 0, 0, 0], ["Zr", "4b", 0.5, 0.5, 0.5], ["Co", "4c", 0.25, 0.25, 0.25], ["Pt", "4d", 0.75, 0.75, 0.75]], "relaxed_in": "r²SCAN", "starting_structure": "a calculated one from the Alexandria database"}, "values": {"plasma_frequency_eV": 2.44, "rms_fermi_velocity_1e5_m_per_s": 2.52, "resistivity_times_mean_free_path_1e-16_ohm_m2": 24.0}, "ground_state": {"method": "r²SCAN", "program": "dft", "energy_above_hull_meV_per_atom": 70, "magnetic_order": "antiferromagnetic"}, "repeats": [{"of": "a sum over the Fermi surface", "report": ["It gave no result. It was stopped before it finished."], "run_times": {"this_calculation": ["BoltzTraP2, band interpolation and Boltzmann transport, 2 runs (16 atoms): 4 s (20 bands, 30 irreducible k-points) and 6 s (22 bands, 84 irreducible k-points) on 4 vCPUs (AMD EPYC)."]}}], "notes_on_the_results": {"notes": ["On their own k-mesh, these sums have 0.62 states per eV and atom at the Fermi level.", "The remaining notes are on the crystal's structure and ground state.", "In its magnetic order, a distortion strains the crystal by up to 1.7%, which is averaged out in the structure that is given."]}, "run_times": {"this_property": ["r²SCAN single point with band energies, 5 runs (16 atoms, 864 k-points, spin-polarised): from 68 s (bands at 30 k-points) to 3.0 min (bands at 320 k-points) on 16 vCPUs (AMD EPYC), summing to 10 min.", "BoltzTraP2, band interpolation and Boltzmann transport, 3 runs (16 atoms): from 4 s (20 bands, 30 irreducible k-points) to 6 s (22 bands, 180 irreducible k-points) on 4 vCPUs (AMD EPYC), summing to 15 s.", "Together these used 2.7 vCPU-hours."]}}